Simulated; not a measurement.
{"formula": "CeUCu2As2O2", "space_group": "P4mm", "property": "relaxed structure and formation energy", "method": {"name": "r²SCAN", "program": "dft", "known_error": "On compounds of Pa to Cm in our tests, with or without rVV10, it missed over 50 measured formation enthalpies by 0.07 to 0.08 eV per atom and 147 volumes by 2.2% on average. Its competing phases and elements may have used any of our builds. Put on one zero, their energies agreed within 0.13 meV per atom in nine of ten, but about one magnetic run in fifty ended in another state."}, "notes": ["A learned potential took the relaxation's first steps, and DFT finished it. No distortion of lower symmetry was looked for, except any that an order of spins or orbitals brings, so the crystal may be unstable against one.", "The values with spin–orbit coupling rest on a further run, with no atom moved and the spins started along c. All the others leave it out. With Pa to Cm we haven't tested the coupling's effect on the formation energy against measurement, and it can differ much between functionals and between programs.", "The hull is built from a list of measured and predicted phases of these elements, in the same method. Most of those were relaxed by a learned potential and then loosely by DFT, which in a few left the potential's cell as it was.", "In our tests the cohesive energies of 22 transition metals missed by 0.4 eV per atom on average, and a compound carries its elements' errors in proportion.", "In our tests the cohesive energies of Th to Cm missed by up to 1 eV per atom.", "The states at the Fermi level are averaged over about 0.1 eV.", "A label such as As1 counts that element's sites, in the structure's order.", "Our list of phases has no other structure of this formula, so none was compared.", "r²SCAN leaves the 4f electron of trivalent Ce at the Fermi level, which can make an insulator a metal. A partly filled 4f shell has several states in r²SCAN, and a calculation can end in one that is up to 0.1 eV per atom above the lowest. r²SCAN binds monovalent Cu in oxides too weakly against divalent Cu and the metal, by about 0.1 eV for each Cu atom in our test against measurement. So it makes Cu₂O unstable against CuO and Cu, though the real one is stable.", "A partly filled 5f shell has several states in r²SCAN, and a calculation can end in one that is up to 0.1 eV per atom above the lowest, with another gap and another ranking of the magnetic orders. In our tests, r²SCAN's volumes for metals with moments on uranium ran from 4% too small to 7% too large.", "The moments on uranium are the spins alone, without the orbital moment, which opposes the spin and is usually as large or larger. The real moments on uranium, and their order, may be quite different, and in many such metals they vanish.", "Uranium has no stable isotope, so this crystal is radioactive.", "DFT can miss strong correlation in the 5f bands of uranium, so the real states at the Fermi level may be quite different.", "r²SCAN can give a metal moments that are too large, or that the real one lacks, and can choose the wrong order.", "The moment on Ce is the spin alone, without the orbital moment, which opposes the spin and is usually larger."], "caution": "Some of these results are doubtful; see the notes after them.", "structure": {"cell": {"a": 3.917, "c": 8.38}, "sites": [["Ce", "1a", 0, 0, 0], ["U", "1b", 0.5, 0.5, 0.3054], ["Cu", "2c", 0.5, 0, 0.6553], ["As", "1a", 0, 0, 0.4791], ["As", "1b", 0.5, 0.5, 0.8322], ["O", "2c", 0.5, 0, 0.1634]], "relaxed_in": "r²SCAN", "before_relaxation": {"source": "a calculated one from the Open Quantum Materials Database", "space_group": "P4mm", "cell": {"a": 3.996, "c": 8.504}, "sites": [["Ce", "1a", 0, 0, 0], ["U", "1b", 0.5, 0.5, 0.3074], ["Cu", "2c", 0.5, 0, 0.6595], ["As", "1a", 0, 0, 0.4922], ["As", "1b", 0.5, 0.5, 0.8318], ["O", "2c", 0.5, 0, 0.1754]]}}, "values": {"formation_energy_eV_per_atom": -1.879, "energy_above_hull_meV_per_atom": 0, "cohesive_energy_eV_per_atom": 5.46, "band_gap_eV": 0.0, "states_at_fermi_level_per_eV_per_atom": 0.61, "unenhanced_sommerfeld_coefficient_mJ_per_K2_per_mol_of_atoms": 1.43, "density_g_per_cm3": 8.87, "volume_Å3_per_atom": 16.07, "magnetic_order": "ferromagnetic", "kind_of_order_is_decided_in_this_method": false, "net_moment_μB_per_formula_unit": 2.32, "formation_energy_with_spin_orbit_eV_per_atom": -1.884, "band_gap_with_spin_orbit_eV": 0.0, "states_at_fermi_level_with_spin_orbit_per_eV_per_atom": 0.64, "dimensions_of_bonding": 3, "is_polar": true, "nearest_neighbours_Å": {"U–O": 2.29, "Ce–O": 2.39, "Cu–As": 2.45}, "neighbours": {"Ce": "4 O at 2.39 Å and 4 As at 3.11 Å [1 more As at 4.02 Å]", "U": "4 O at 2.29 Å and 4 As at 3.13 Å [1 more As at 3.96 Å]", "Cu": "4 As (2 at 2.45 and 2 at 2.46 Å) and 4 Cu at 2.77 Å [CuAs₄ tetrahedron]", "As1": "4 Cu at 2.45 Å and 4 U at 3.13 Å", "As2": "4 Cu at 2.46 Å and 4 Ce at 3.11 Å", "O": "2 U at 2.29 Å and 2 Ce at 2.39 Å"}, "shortest_distances_of_other_pairs_Å": {"Ce–Cu": 3.49, "U–Cu": 3.53, "Ce–U": 3.77, "Ce–Ce": 3.92, "U–U": 3.92}, "lowest_mixture_of_other_formulas": [{"formula": "CeCuAsO", "space_group": "P4/nmm", "share_of_atoms": 0.5, "formation_energy_eV_per_atom": -1.969, "structure_is_from": "OQMD"}, {"formula": "UCuAsO", "space_group": "P4/nmm", "share_of_atoms": 0.5, "formation_energy_eV_per_atom": -1.764, "structure_is_from": "Alexandria"}], "energy_above_that_mixture_meV_per_atom": -12}, "notes_on_the_results": {"notes": ["Through its 4 As and 4 O, Ce shares faces with 4 Ce, edges with 4 U and 4 Cu, and corners with 4 Ce and 8 Cu. Through its 4 As and 4 O, U shares faces with 4 U, edges with 4 Ce and 4 Cu, and corners with 4 U and 8 Cu. Through its 4 As, Cu shares edges with 2 Ce, 2 U and 4 Cu, and corners with 4 Ce, 4 U and 4 Cu (Cu–As–Cu 106°).", "The formation energy is relative to fcc Ce, α-U, fcc Cu, black As (not its usual form) and O₂ molecules.", "The magnetic order is undecided, since the lowest states are too close to rank with confidence."]}, "run_times": {"relaxation_and_ground_state": ["The learned potential PET-OMat, first guess at the structure, which DFT may not use (8 atoms): 9 s on 4 vCPUs (AMD EPYC).", "r²SCAN single point, 9 runs (8 atoms): from 16 s (294 k-points, light settings) to 59 s (648 k-points, spin-polarised) on 4 vCPUs (Intel Xeon), summing to 4.5 min.", "r²SCAN single point, 8 runs (spin-polarised): from 17 s (16 atoms, 150 k-points, light settings) to 39 min (32 atoms, 256 k-points) on 16 vCPUs, summing to 66 min.", "r²SCAN relaxation, 5 runs (spin-polarised): from 2.8 min (8 atoms, 648 k-points, 2 steps) to 34 min (16 atoms, 512 k-points, 9 steps) on 16 vCPUs, summing to 67 min.", "r²SCAN relaxation, with its SCF unconverged, 2 runs (32 atoms, 96 k-points, spin-polarised): 23 to 47 min each on 16 vCPUs (Intel Xeon).", "r²SCAN relaxation, out of memory (32 atoms, 96 k-points, spin-polarised): 7 s on 32 vCPUs (Intel Xeon).", "r²SCAN single point, out of memory (32 atoms, 240 k-points, spin-polarised): 5 s on 32 vCPUs (Intel Xeon).", "r²SCAN single point (16 atoms, 324 k-points, spin-polarised): 14 min on 16 vCPUs (Intel Xeon).", "r²SCAN single point with band energies, 2 runs (8 atoms, 1,024 k-points, bands at 164 k-points, spin-polarised): 58 to 63 s each on 16 vCPUs (Intel Xeon).", "r²SCAN single point with band energies (8 atoms, 1,024 k-points, bands at 164 k-points, spin-polarised): 6.8 min on 16 vCPUs (Intel Xeon).", "r²SCAN single point with density of states (8 atoms, 144 k-points, 1,152-point k-mesh for the density of states, spin-polarised): 17 s on 16 vCPUs (Intel Xeon).", "r²SCAN+SOC single point with density of states (8 atoms, 144 k-points, 1,152-point k-mesh for the density of states): 51 s on 16 vCPUs (Intel Xeon).", "Together these used 61 vCPU-hours."]}}